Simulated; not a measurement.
{"formula": "W3Rh3Pt2", "space_group": "Pmmm", "property": "plasma frequency and Fermi velocity", "method": {"name": "r²SCAN", "program": "The DFT code and BoltzTraP2 26.3.1", "known_error": "In our tests on 28 metals, its plasma frequencies missed the measured ones by 13% in the median and were mostly too high, most of all in the magnets Fe and FeSn, at 1.7 and 2.6 times the measured."}, "notes": ["BoltzTraP2 interpolated the bands from 1956 irreducible k-points. The sums over the Fermi surface are at 300 K, without spin–orbit coupling. The plasma frequency is Drude's, unscreened. All electrons are taken to have one mean free path λ, which isn't calculated. Correlations that make electrons heavier are left out."], "values": {"plasma_frequency_eV": 3.94, "rms_fermi_velocity_1e5_m_per_s": 3.88, "resistivity_times_mean_free_path_1e-16_ohm_m2": 14.0, "lowest_plasma_frequency_eV": 3.38, "highest_plasma_frequency_eV": 4.28, "resistivity_times_mean_free_path_along_best_axis_1e-16_ohm_m2": 11.9, "resistivity_times_mean_free_path_along_worst_axis_1e-16_ohm_m2": 18.7}, "structure": {"cell": {"a": 3.869, "b": 3.991, "c": 7.621}, "sites": [["W", "1a", 0, 0, 0], ["W", "2s", 0.5, 0, 0.2492], ["Rh", "1c", 0, 0, 0.5], ["Rh", "1f", 0.5, 0.5, 0], ["Rh", "1h", 0.5, 0.5, 0.5], ["Pt", "2r", 0, 0.5, 0.2493]], "relaxed_in": "r²SCAN", "starting_structure": "a calculated one from the Alexandria database"}, "ground_state": {"method": "r²SCAN", "program": "dft", "energy_above_hull_meV_per_atom": 74, "magnetic_order": "none"}, "notes_on_the_results": {"notes": ["The plasma frequency is 4.28 eV along b, 4.10 along a and 3.38 along c, with a root mean square of 3.94. On their own k-mesh, these sums have 0.58 states per eV and atom at the Fermi level.", "The resistivity times λ is 11.9 × 10⁻¹⁶ Ω m² along b, 12.9 along a and 18.7 along c, with a harmonic mean of 14.0."]}, "run_times": {"this_property": ["r²SCAN single point with band energies (8 atoms, 392 k-points, bands at 117 k-points): 19 s on 4 vCPUs (AMD EPYC).", "r²SCAN single point with band energies, 7 runs (8 atoms, 392 k-points): from 7 s (bands at 300 k-points) to 17 s (bands at 760 k-points) on 16 vCPUs, summing to 76 s.", "BoltzTraP2, band interpolation and Boltzmann transport, 4 runs (8 atoms, 11 bands): from 7 s (300 irreducible k-points) to 33 s (1,956 irreducible k-points) on 4 vCPUs (Intel Xeon), summing to 56 s.", "Together these used 25 vCPU-minutes."]}}